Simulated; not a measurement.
{"molecule": "OEt", "what": "The cross section and rate for the ionisation of ethoxyl radical by electrons, with its polarisability, in the gas", "formula": "C2H5O", "smiles": "CC[O]", "about": "Each species is calculated as one molecule in vacuum, in its lowest form found. Molecules are chosen to fill series, and some have never been made.", "method": {"structure": "The lowest form found of the neutral, a doublet, from starts that the learned potential OrbMol-v2 proposed. It was relaxed in ωB97X-D3(BJ), in PySCF.", "cross_section": "The binary-encounter-Bethe (BEB) model of Kim and Rudd (Phys. Rev. A 50, 3954), a formula with no fitted constant, on the binding and kinetic energies of Hartree–Fock orbitals from PySCF 2.15.1. Those are in def2-TZVP. The level with the largest share (97%) of the orbital that ωB97X-D3(BJ)'s ion lacks is moved to ωB97M-V's vertical ionisation energy, as is any that lies above that, and the others keep Hartree–Fock's energies, which are often too deep. The rates depend strongly on those levels, so they're rougher than the peak. It's the total over all the ions that a collision gives, but leaves out excitation followed by autoionisation. Orbitals of like energies are listed together.", "on_G₀W₀'s_levels": "The same sum, on ωB97X-D3(BJ)'s orbitals in that basis, with their binding energies from PySCF's G₀W₀ (density-fitted, by analytic continuation), and with no level moved. Each estimates a band of the photoelectron spectrum, without spin–orbit coupling, though beyond about 20 eV a real band often breaks up into satellites. Levels that DFT puts deeper than 40 eV only keep DFT's energies, and are marked so. A level's make-up is Löwdin's, in the free atoms' orbitals. Each spin has levels of its own, which only roughly stand for the ion's multiplets.", "dipole_and_polarisability": "ωB97M-V without its VV10 term, in PySCF, with all electrons in x2c-TZVPPall and diffuse functions. The polarisability is the electronic part alone, from the dipole in small static fields."}, "checks_against_measurements": ["On 13 measured peak cross sections of main-group molecules (etchants, CO2 and halides of Si, Ga, Ge and Sn), BEB on Hartree–Fock's levels is off by a mean of 1.54 Å² (20.6%), and it misses the limits that were set beforehand (20% in values, 50% in their differences, and 85% of those with the right sign). Its mean signed error is -9.8%, and its largest is 3.71 Å². Its differences between related molecules are 38% off, and 10 of the 11 that are clearly not zero have the right sign. On those 13, BEB on G₀W₀'s levels is off by 22.7%, and misses the limits too. On 7 more (alcohols, oxides of nitrogen and C2H2), which are too few to judge, the two are off by 12.5% and 20.6%, or 16.1% and 19.5% with a rough value for SiMe4.", "The rates, and the cross sections away from the peak, aren't checked.", "On 240 measured photoelectron bands up to 20 eV, of 50 small closed-shell molecules with no metal (matched in order), G₀W₀ is off by a mean of 0.24 eV (1.6%) and at most 1.0 eV, which passes the limit of 3% that was set beforehand. On 58 measured first bands of closed shells, many with heavy atoms, G₀W₀ is off by a mean of 0.15 eV (1.3%) and at most 0.5 eV, which passes the limit of 3% that was set beforehand. Radicals' aren't checked.", "On 16 measured polarisabilities (of hydrides, halides, three metallocenes and OsO4), ωB97M-V is off by a mean of 0.31 Å³ (3.6%), which passes the limit of 6% that was set beforehand, as do its trends. It had no case like this one, so this counts as unchecked."], "doubts": ["Some of these results are doubtful; see the notes after them."], "vertical_ionisation_energy_eV": {"ωB97M-V": 10.34, "PBE0-D3(BJ)": 10.23, "r²SCAN-D4": 10.09, "B2GP-PLYP-D3(BJ)": 10.41, "CCSD(T)": 10.45}, "Hartree–Fock_orbitals_[binding_eV,kinetic_eV,electrons]": [[11.9, 55.9, 1, "moved to the ionisation energy"], [12.7, 53.1, 1], [13.2, 37.0, 1], [13.9, 28.6, 1], [14.6, 33.9, 2], [15.7, 37.7, 1], [15.9, 46.8, 1], [16.5, 50.3, 1], [17.0, 25.5, 1], [17.1, 40.3, 1], [17.7, 46.1, 1], [19.4, 48.0, 1], [22.4, 42.0, 1], [23.0, 40.7, 1], [27.3, 40.4, 2], [34.8, 66.3, 1], [38.2, 75.5, 1], [306.2, 435.9, 4], [560.4, 794.5, 2]], "BEB_cross_section_Å²": {"12 eV": 0.0712, "15 eV": 0.373, "20 eV": 1.58, "30 eV": 3.76, "50 eV": 5.83, "70 eV": 6.44, "100 eV": 6.48, "200 eV": 5.36, "500 eV": 3.24, "1000 eV": 1.99}, "its_peak": {"eV": 85, "Å²": 6.53}, "BEB_rate_coefficient_for_Maxwellian_electrons_m³_per_s": {"kT = 2 eV": {"value": 6.3e-17, "with_the_methods'_highest_and_lowest_ionisation_energies": [6.1e-17, 6.9e-17]}, "kT = 3 eV": {"value": 6.7e-16, "with_the_methods'_highest_and_lowest_ionisation_energies": [6.6e-16, 7e-16]}, "kT = 5 eV": {"value": 5.6e-15, "with_the_methods'_highest_and_lowest_ionisation_energies": [5.6e-15, 5.8e-15]}, "kT = 10 eV": {"value": 3.6e-14, "with_the_methods'_highest_and_lowest_ionisation_energies": [3.6e-14, 3.7e-14]}}, "on_G₀W₀'s_levels": {"G₀W₀_levels_[binding_eV,kinetic_eV,electrons,make-up]": [[10.6, 60.5, 1, "76% O 2p"], [11.3, 60.7, 1, "71% O 2p"], [12.2, 49.8, 1, "45% O 2p, 32% H 1s"], [13.5, 29.8, 1, "52% C 2p, 41% H 1s"], [13.9, 37.4, 2, "44% C 2p, 33% H 1s"], [14.3, 38.4, 1, "43% C 2p, 28% H 1s"], [14.8, 44.6, 1, "52% C 2p, 32% O 2p"], [15.1, 46.5, 1, "50% C 2p, 36% O 2p"], [15.9, 39.5, 1, "46% C 2p, 27% O 2p"], [16.3, 26.2, 1, "63% C 2p, 27% H 1s"], [16.3, 43.6, 1, "39% C 2p, 37% O 2p"], [17.2, 34.8, 1, "49% C 2p, 27% O 2p"], [20.4, 41.8, 1, "31% H 1s, 28% C 2s"], [20.8, 41.0, 1, "32% H 1s, 30% C 2s"], [24.3, 41.6, 2, "49% C 2s, 26% H 1s"], [30.7, 67.7, 1, "58% O 2s, 20% C 2s"], [32.2, 72.9, 1, "65% O 2s"], [280.3, 435.5, 4, "99% C 1s", "DFT's"], [523.7, 793.9, 2, "100% O 1s", "DFT's"]], "BEB_cross_section_Å²": {"12 eV": 0.0738, "15 eV": 0.504, "20 eV": 1.97, "30 eV": 4.39, "50 eV": 6.59, "70 eV": 7.2, "100 eV": 7.18, "200 eV": 5.89, "500 eV": 3.54, "1000 eV": 2.17}, "its_peak": {"eV": 82, "Å²": 7.27}, "BEB_rate_coefficient_for_Maxwellian_electrons_m³_per_s": {"kT = 2 eV": 7.9e-17, "kT = 3 eV": 8.4e-16, "kT = 5 eV": 6.9e-15, "kT = 10 eV": 4.2e-14}, "agreement": "Its first level, at 10.65 eV, is 3% above ωB97M-V's vertical ionisation energy. Its peak is 11% above that on Hartree–Fock's levels, and its rate at kT = 3 eV is 25% above theirs."}, "in_ωB97M-V": {"dipole_moment_D": 2.11, "mean_polarisability_Å³": 4.85}, "atoms_in_ωB97X-D3(BJ)_Å": "C 0.000 0.000 0.000; C 1.517 -0.106 -0.079; O 2.163 -0.154 1.125; H -0.413 -0.855 0.539; H -0.438 0.024 -1.002; H -0.290 0.912 0.527; H 1.835 -1.005 -0.640; H 1.959 0.728 -0.656", "notes_on_the_results": {"doubts": ["OEt keeps 1 imaginary mode, of up to 64i cm⁻¹, which pushing the atoms that way didn't remove."]}, "run_times": ["ωB97X-D3(BJ) relaxations of a neutral species, with its vibrations, and its single points in four functionals and with spin–orbit coupling, and its ions at that structure, its Hartree–Fock orbitals and its dipole in small fields, in PySCF (8 atoms): 363 s on 4 vCPUs (AMD EPYC).", "ωB97X-D3(BJ) single points of a neutral and its cation, with the neutral's Hartree–Fock orbitals and G0W0 levels, in PySCF (8 atoms): 22 s on 4 vCPUs (AMD EPYC)."]}